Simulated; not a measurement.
{"formula": "W2As3", "space_group": "P2_1/m", "property": "optical response and colour of a metal", "method": {"name": "r²SCAN", "program": "dft", "known_error": "In our tests on 21 metals, its reflectance near 633 nm missed the measured one by 4 percentage points in the median, but by 19 to 28 in copper, TiN and AuAl₂, and in an earlier test by 38 in VN."}, "notes": ["The spectrum is that of independent particles, without local fields or spin–orbit coupling. The free electrons' damping isn't calculated, but taken as 0.1 eV. The transitions between bands are smeared by 0.1 eV, and their lifetimes, which would smooth peaks and dips, are left out.", "A reflectance is a flat surface's at normal incidence, and the colour is that of its mirror reflection in daylight. They and ε are means over polarisations. The film is free-standing and has that mean ε, and the sunlight is AM1.5G. The sphere is far smaller than the wavelength, and a value for a range is a mean over photon energy. The dip is the lowest clear local minimum from 390 to 750 nm, and its place is only rough.", "The lowest plasmon is taken as the first energy at which ε₁ rises through zero with an ε₂ under 2, or under 5 if that zero is sharp. The strongest peak of energy loss can lie far higher. Over 8 eV ε₁ often grazes zero, so the plasmon can be many eV wide, and another zero could have counted. Its energy hasn't been tested against measurement."], "structure": {"cell": {"a": 6.306, "b": 3.309, "c": 9.047, "beta": 106.72}, "sites": [["W", "2e", 0.0422, 0.25, 0.1393], ["W", "2e", 0.3116, 0.25, 0.4909], ["As", "2e", 0.273, 0.25, 0.9498], ["As", "2e", 0.6504, 0.25, 0.7196], ["As", "2e", 0.8774, 0.25, 0.37]], "relaxed_in": "r²SCAN", "starting_structure": "a calculated one from the Alexandria database"}, "values": {"unscreened_plasma_energy_of_free_electrons_eV": 2.33, "least_unscreened_plasma_energy_over_polarisations_eV": 1.66, "polarisation_of_plasmon_and_onset": "in the direction in which the crystal conducts best", "lowest_plasmon_eV": 21.67, "interband_onset_eV": null, "reflectance_percent": {"450 nm": 45, "550 nm": 45, "633 nm": 46, "650 nm": 46}, "permittivity_at_633_nm": {"ε1": 10, "ε2": 17}, "dip_in_reflectance": {"wavelength_nm": 490, "reflectance_percent": 44}, "interband_ε2": {"0.5 eV": 38, "0.75 eV": 38, "1 eV": 28, "1.25 eV": 22, "1.5 eV": 17, "2 eV": 17, "3 eV": 16, "5 eV": 15}, "colour_CIELAB": {"L*": 73, "a*": 1, "b*": 0, "C*": 1}, "sunlight_absorbed_by_an_opaque_piece_percent": 51, "daylight_through_a_10_nm_film_percent": 26, "width_of_hyperbolic_range_eV": 0.0, "absorption_of_a_small_sphere_in_water_um2_per_um3": {"400 to 700 nm": 10, "700 to 1350 nm": 5.0}, "mean_interband_ε2_from_800_to_2500_nm": 28}, "ground_state": {"method": "r²SCAN", "program": "dft", "energy_above_hull_meV_per_atom": 63, "magnetic_order": "none"}, "notes_on_the_results": {"notes": ["The free electrons' plasma energy is 2.33 eV (3.0 along b, 2.1 at 16° from c and 1.7 at 33° from a). The plasmon is given for light polarised in the direction in which the crystal conducts best. That polarisation's ε₁ first rises through zero at 0.72 eV, but with an ε₂ of 31 that is too damped to count as a plasmon. The lowest zero that is sharp, or has little loss, is the plasmon at 21.67 eV.", "For light polarised in the direction in which the crystal conducts best, the ε₂ of the transitions between bands is already over 1 at 0.3 eV, the lowest energy that is looked at, so no onset is given. A clear window, in which it stays under 1 just above the plasmon, is looked for only where the plasmon lies under 5 eV.", "At 633 nm, depending on the polarisation, the reflectance runs from 41 to 49%, a contrast of 7 points by the unrounded values.", "The absorption of a small sphere of it in water has no strong, clear peak between 0.5 and 5 eV, but rises to 34 μm² per μm³ by 5 eV. The sphere's plasmon needs ε₁ near −3.5 and a small ε₂.", "From 4.63 eV to 5.52 eV, ε₁ is negative for one polarisation and positive for another, and that is the widest of several such stretches. But to count as hyperbolic it has to be larger in size than ε₂ in both, and no such range is 0.05 eV wide. Within that stretch it comes nearest at 5.24 eV, where ε is −2.3 + 13i along b and 2.3 + 14i at 23° from c.", "The remaining notes are on the crystal's structure and ground state.", "The crystal lies 63 meV per atom above another structure of this formula, one from the Materials Project in space group C2/m."]}, "run_times": {"this_property": ["r²SCAN single point with independent-particle optics (10 atoms, 336 k-points, 168-point k-mesh for the optics, 148 bands, k·p interpolation between the k-points): 62 s on 16 vCPUs (Intel Xeon)."]}}